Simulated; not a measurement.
{"formula": "Hf4InSiC2", "space_group": "P-6m2", "property": "plasma frequency and Fermi velocity", "method": {"name": "r²SCAN", "program": "The DFT code and BoltzTraP2 26.3.1", "known_error": "In our tests on 28 metals, its plasma frequencies missed the measured ones by 13% in the median and were mostly too high, most of all in the magnets Fe and FeSn, at 1.7 and 2.6 times the measured."}, "notes": ["BoltzTraP2 interpolated the bands from 320 irreducible k-points. The sums over the Fermi surface are at 300 K, without spin–orbit coupling. The plasma frequency is Drude's, unscreened. All electrons are taken to have one mean free path λ, which isn't calculated. Correlations that make electrons heavier are left out."], "structure": {"cell": {"a": 3.295, "c": 14.054}, "sites": [["Hf", "2g", 0, 0, 0.3528], ["Hf", "2h", "1/3", "2/3", 0.1761], ["In", "1a", 0, 0, 0], ["Si", "1d", "1/3", "2/3", 0.5], ["C", "2i", "2/3", "1/3", 0.2625]], "relaxed_in": "r²SCAN", "starting_structure": "a calculated one from the Open Quantum Materials Database"}, "values": {"plasma_frequency_eV": 3.96, "rms_fermi_velocity_1e5_m_per_s": 5.49, "resistivity_times_mean_free_path_1e-16_ohm_m2": 17.9, "lowest_plasma_frequency_eV": 3.09, "highest_plasma_frequency_eV": 4.34, "resistivity_times_mean_free_path_along_best_axis_1e-16_ohm_m2": 15.6, "resistivity_times_mean_free_path_along_worst_axis_1e-16_ohm_m2": 25.8}, "ground_state": {"method": "r²SCAN", "program": "dft", "energy_above_hull_meV_per_atom": 90, "magnetic_order": "none"}, "notes_on_the_results": {"notes": ["The plasma frequency is 4.34 eV in the ab plane and 3.09 along c, with a root mean square of 3.96. On their own k-mesh, these sums have 0.33 states per eV and atom at the Fermi level.", "The resistivity times λ is 15.6 × 10⁻¹⁶ Ω m² in the ab plane and 25.8 along c, with a harmonic mean of 17.9."]}, "run_times": {"this_property": ["r²SCAN single point with band energies, 2 runs (8 atoms, 432 k-points): 35 s (bands at 72 k-points) and 50 s (bands at 132 k-points) on 4 vCPUs (Intel Xeon).", "r²SCAN single point with band energies, 3 runs (8 atoms, 432 k-points, bands at 320 k-points): 13 to 20 s each on 16 vCPUs (AMD EPYC), summing to 49 s.", "BoltzTraP2, band interpolation and Boltzmann transport, 3 runs (8 atoms, 5 bands): from 6 s (72 irreducible k-points) to 6 s (320 irreducible k-points) on 4 vCPUs (AMD EPYC), summing to 18 s.", "Together these used 20 vCPU-minutes."]}}